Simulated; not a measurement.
{"formula": "Co", "space_group": "Fm-3m", "property": "barrier to an atom's migration", "of": {"atom": "Co", "mechanism": "interstitial", "path": "the easiest"}, "method": {"name": "r²SCAN in a supercell, on paths from nudged elastic bands in the learned potential PET-OMat", "program": "The DFT code, with UPET 0.3.1 and ASE 3.30 for the paths"}, "notes": ["The barrier is the least energy, above the lowest form of one isolated interstitial, at which the hops that were found join into an endless path. The energy to make the interstitial, its binding to other defects, and zero-point motion are left out.", "The supercell has 64 atoms and repeats every 9.9 Å, with the crystal's lattice held. The interstitial is neutral, since the crystal is a metal.", "Each energy has its own size correction, for the strain between the defect and its periodic copies, which the potential finds in a cell of 256 atoms.", "For such a defect a potential can be much farther from DFT than for a simple ion in a salt. PET-OMat takes no spins as input, and learned mostly from parallel ones.", "Fixed settings of the search for hops, unless a run says otherwise: BFGS relaxes the defect's forms to 0.015 eV/Å or for 150 steps, whichever comes first. A band starts with 5 to 9 images between its ends, and has springs of 1 eV/Å² and the improved tangent. FIRE moves it to 0.3 eV/Å or for 25 steps, and then, with its top image climbing and looser limits for the others, to 0.04 eV/Å or for 80 steps. A band that passes a resting place is split there. A top image that hasn't settled is then moved on its own, by BFGS. A hop is given up if its ends relax to other places, if over 0.12 eV/Å is left on its top image, or if an atom jumps over 2.2 Å between images. In a larger cell BFGS relaxes each form and saddle to 0.01 eV/Å or for 110 steps, with a saddle kept from moving along its band. Any band still running 120 minutes into the search is stopped, and so is any relaxation at 180 minutes.", "Fixed settings of DFT's correction of a hop: it takes up to 10 quasi-Newton steps, which start from the potential's force constants and move no atom over 0.2 Å. They end once the next is predicted to change the energy by under 0.02 eV, or 0.06 after the last that is allowed, and that change is added. A saddle whose first forces reach 0.15 eV/Å (rms) is also tested by a step off it.", "The remaining notes are on the crystal's structure and ground state.", "A real form can lie above another if it is made at high pressure or temperature. DFT can also misrank two forms, as r²SCAN puts rutile above anatase, and hcp Co above bcc.", "r²SCAN can give a metal moments that are too large, or that the real one lacks, and can choose the wrong order."], "caution": "Some of these results are doubtful; see the notes after them.", "values": {"barrier_eV": 0.43, "path_crosses_the_crystal": "in all three directions", "hops_calculated_in_DFT": [{"between": "two like forms of the interstitial", "atoms_move_by_Å": [1.05, 1.01, 1.01], "saddle_above_the_lowest_form_eV": 0.43}], "neighbours_of_the_atom_that_moves_farthest": {"at_the_limiting_saddle": "6 Co at 2.05 to 2.28 Å", "nearest_other_atom_there": "Co at 2.57 Å"}, "size_correction_in_the_barrier_eV": 0.02, "by_the_learned_potential_alone": {"barrier_eV": 0.34, "energies_along_the_limiting_hop_without_size_correction_eV": [0.0, 0.08, 0.23, 0.32, 0.24, 0.08, 0.0], "limiting_hop_bows_by_Å": 0.0}}, "structure": {"cell": {"a": 3.513}, "sites": [["Co", "4a", 0, 0, 0]], "relaxed_in": "r²SCAN", "starting_structure": "a measured one from the Crystallography Open Database"}, "ground_state": {"method": "r²SCAN", "program": "dft", "energy_above_hull_meV_per_atom": 6, "magnetic_order": "ferromagnetic"}, "notes_on_the_results": {"notes": ["The potential's own values, the hops' lengths and the size corrections come from structures that the learned potential PET-OMat relaxed and DFT didn't. The potential was trained on PBE.", "As the potential relaxes it, without DFT, the interstitial is a pair of Co atoms 2.02 Å apart, in place of one on a site of Co.", "The supercell's net moment is 118.1 μB with the interstitial at rest, and 118.1 at the saddle, where the moving Co has 1.8. Each was started from one pattern of spins, and other states of the spins or orbitals, which weren't searched, could shift the barrier.", "On the potential's interstitial and saddle, r²SCAN found forces of 0.13 eV/Å (rms). Relaxing them in r²SCAN moved atoms by up to 0.04 Å. That took 1 step for the interstitial and 1 step for the saddle.", "In the supercell the potential has 0.32 eV for the saddle that limits its own easiest path, and on the same structures, with no atom moved, a second potential, MACE-MPA-0, has 0.23 eV.", "The search follows a limited number of forms and hops, and can miss a lower path. Of 4 candidate hops, 1 was followed to a saddle.", "The remaining notes are on the crystal's structure and ground state.", "The crystal lies 6 meV per atom above another structure of this formula, one from the Materials Project in space group Im-3m."]}, "run_times": {"this_property": ["The learned potential PET-OMat, relaxations and nudged elastic bands for an interstitial's hops (65 atoms, at least 1 path, minima and saddles relaxed again with 257 atoms): 49 s on 16 vCPUs (Intel Xeon).", "The learned potential PET-OMat, finite-difference Hessian to precondition DFT's steps, 2 runs (65 atoms): 33 to 35 s each on 4 vCPUs (AMD EPYC).", "r²SCAN single point, 4 runs (65 atoms, 5×5×5 k-mesh, spin-polarised): 18 to 68 min each on 16 vCPUs, summing to 2.4 h.", "Together these used 39 vCPU-hours."]}}